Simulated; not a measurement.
{"film": "amorphous In–Ga oxide (In:Ga = 3:1)", "defect": "an oxygen vacancy", "method": "Plane-wave PAW DFT in VASP 6.6.1, with the potentials In_d, Ga_d_GW, Zn, O and H, at 450 eV, in a periodic amorphous cell of about 72 metal atoms, made self-consistent at the one k-point (¼, ¼, ¼). Each run begins with a rough one in PBEsol, which in a charged cell gives a BRMIX warning, as it starts from neutral atoms. Every run is a single point at a structure that r²SCAN relaxed in our DFT code, in a cell that a learned potential had quenched. A defect's structure is a minimum from a search about one site. It needn't be the lowest there, nor its charge the stable one. The cell has one defect for about 100 O, and a uniform background cancels any charge. Its O are matched to the perfect film's by the least movement, which also names any vacant site, and a distance from the defect is from the nearest of that site and its H. r²SCAN and LAK are meta-GGAs, and HSE06 is a screened hybrid. A quadrupole coupling, as NMR sees it, is C_Q = eQV_zz/h, where V_zz is the largest principal value in size of the electric field gradient at the nucleus, with the atoms at rest and no spin. η is that tensor's asymmetry, from 0 to 1, and near 1 the sign of C_Q means little. Q is 2.85783 for ²H, −25.58 for ¹⁷O, 772 for ¹¹⁵In, 107 for ⁷¹Ga and 122 for ⁶⁷Zn, in mb (Pyykkö, Mol. Phys. 116, 1328, 2018), the last good to 8%. The cores are frozen, so their polarisation is left out. The atoms described are any H, any hydroxyl's O, the nearest metal to any H on metal and, where electrons are trapped, the nearby metal or pair of metals whose spheres gain most s electrons in r²SCAN. Beside an H, those must also match the metals that hold the electrons in our DFT code. If that leaves no O or no metal, the most changed one is added, which is that within 4 Å whose 1s level the defect moves most, up or down. In, Ga and Zn count as bonded to O within 2.65, 2.35 and 2.5 Å, and to H within 2.45, 2.2 and 2.25, and H to O within 1.3.", "film's_making": "The film is modelled by 8 cubic, periodic and stoichiometric cells of 180 atoms, with no surface and no hydrogen of their own. A learned potential cooled each from a melt, at 10 K/ps from 1,900 to 700 K, at no pressure. r²SCAN relaxed the cells to zero pressure, though a cube keeps a shear stress of about 1 GPa, and aged them: it put a vacancy (neutral, and +2) or a proton at each O, or a hydride beside each metal atom, relaxed, undid that and relaxed again, and kept any form that was over 0.04 eV lower with no O–O or metal–metal bond. A wider search can still find lower ones. A sputtered or ALD film isn't made so, and its structure may differ.", "known_errors": "Against PySCF's r²SCAN with all electrons in 11 small molecules, the gradients at In, Ga and Zn were on average 10 to 12% too small with the usual potentials, and 2 to 4% with semicore ones, which free the next s and p shells. With either they were about 4% too small at O, and 3% too large at H. In four cells of amorphous InGaZnO₄, semicore potentials raised In's by 10%, Ga's by 9% and Zn's by 4%. No value here is corrected for that. In five defects' cells with the usual potentials, a cutoff of 600 eV or four k-points moved an element's in r²SCAN by under 1% on average. No larger cell was tried, and no second code has repeated a film.", "lab_check": "Against seven measured couplings of Zn, Ga and O in crystalline oxides and hydroxides, r²SCAN's median miss was 20%, which misses our bar of 15%, LAK's 20% and HSE06's 18%. r²SCAN's were 20 to 26% too small at three Ga, 43% at the one Zn, and up to 17% too large at three O. With semicore potentials, which we tried afterwards, its median miss was 18%. We found none at In or H, or in a film.", "series": "Quadrupole couplings: oxygen vacancies in amorphous In–Ga oxide (In:Ga = 3:1)", "cell": {"name": "cell 4, site 122", "atoms_with_no_defect": "In54 Ga18 O108", "side_Å": 13.26, "film's_density_g/cm³": 6.51}, "charge": "0", "metals_about_the_vacant_site_in_the_perfect_film": "In3Ga", "atoms_within_4_Å_of_the_defect_or_described_below,_by_their_numbers_in_this_cell,_xyz_in_Å": "the vacant site: 0.00 0.00 0.00; Ga 65: 0.40 1.31 -0.52; In 37: 0.86 -0.29 1.55; O 146: -0.44 0.72 -2.10; O 109: -0.75 -2.13 -0.27; In 11: -2.30 -0.75 -0.35; O 143: 2.12 1.25 -1.42; O 157: -2.60 1.32 0.13; O 153: 2.81 -0.79 0.79; O 126: 1.84 2.14 1.45; O 152: 0.06 3.14 -0.53; O 119: -2.42 -0.87 1.91; O 162: 0.16 -2.25 2.27; In 30: 1.03 -0.39 -3.09; O 72: -0.69 0.59 3.21; Ga 69: -2.33 1.12 2.13; In 45: 0.98 -3.11 -1.03; Ga 59: 3.41 0.54 -0.31; O 74: 2.19 -1.73 -2.09; Ga 71: -1.02 -3.45 1.02; O 178: -2.71 -0.96 -2.40; In 22: -1.93 3.48 0.15; O 147: -1.68 2.93 2.14", "about_this_form": ["In r²SCAN this form's highest filled level lies 0.3 to 0.7 eV under the conduction edge. "], "nuclei": [{"nucleus": "¹⁷O of atom 153", "is": "the most changed O within 4 Å", "neighbours_(and_how_many_O_each_metal_has)": "Ga at 1.83 Å (4 O), In at 2.09 Å (5 O), In at 2.15 Å (5 O)", "from_the_defect_Å": 3.02, "in_the_perfect_film": "Ga at 1.86 Å (4 O), In at 2.20 Å (5 O), In at 2.20 Å (6 O), In at 2.25 Å (5 O)", "moved_from_there_Å": 0.19, "in_the_perfect_film_in_r²SCAN": {"C_Q_MHz": 2.88, "η": 0.28}, "C_Q_MHz": {"r²SCAN": 4.8, "LAK": 4.5, "HSE06": 4.95}, "η": {"r²SCAN": 0.3, "LAK": 0.32, "HSE06": 0.32}}, {"nucleus": "¹¹⁵In of atom 37", "is": "a metal with a share of the trapped electrons", "neighbours": "O at 2.15, 2.21, 2.32, 2.44 and 2.62 Å; nearest metal Ga at 2.66 Å", "from_the_defect_Å": 1.79, "in_the_perfect_film": "O at 2.13, 2.15, 2.17, 2.17, 2.20 and 2.22 Å; nearest metal In at 3.06 Å", "moved_from_there_Å": 0.61, "s_electrons_gained_in_r²SCAN": 0.12, "in_the_perfect_film_in_r²SCAN": {"C_Q_MHz": 72, "η": 0.67}, "C_Q_MHz": {"r²SCAN": 245, "LAK": -261, "HSE06": -264}, "η": {"r²SCAN": 0.99, "LAK": 0.92, "HSE06": 0.97}}, {"nucleus": "⁷¹Ga of atom 65", "is": "a metal with a share of the trapped electrons", "neighbours": "O at 1.86, 1.88 and 1.94 Å; nearest metal In at 2.66 Å", "from_the_defect_Å": 1.47, "in_the_perfect_film": "O at 1.82, 1.83, 1.85 and 1.85 Å; nearest metal Ga at 3.25 Å", "moved_from_there_Å": 0.69, "s_electrons_gained_in_r²SCAN": 0.08, "in_the_perfect_film_in_r²SCAN": {"C_Q_MHz": 8.6, "η": 0.89}, "C_Q_MHz": {"r²SCAN": -17.1, "LAK": -19.2, "HSE06": -17.8}, "η": {"r²SCAN": 0.84, "LAK": 0.76, "HSE06": 0.83}}], "other_atoms_within_4_Å": {"columns": "the atom (and its neighbours), its distance from the defect in Å, C_Q in MHz in the perfect film in r²SCAN, the same here in r²SCAN, LAK and HSE06, and η here in r²SCAN", "rows": ["O 146 (In2Ga, was In3Ga) 2.26 -3.43 4.74 4.41 4.99 0.49", "O 109 (In2Ga) 2.27 4.80 5.75 5.43 6.01 0.38", "In 11 (5 O, was 6 O) 2.45 114 137 136 142 0.28", "O 143 (In2Ga2, was InGa2) 2.84 5.81 3.58 3.39 3.67 0.30", "O 157 (In3Ga) 2.92 3.34 3.25 3.08 3.41 0.07", "O 126 (In3) 3.17 5.66 5.47 5.03 5.75 0.21", "O 152 (In2Ga) 3.18 3.39 2.86 2.65 3.03 0.14", "O 119 (In3Ga) 3.20 2.96 2.79 2.64 2.92 0.74", "O 162 (In3Ga, was In3) 3.20 3.80 -2.35 -2.24 -2.45 0.70", "In 30 (5 O) 3.28 353 -259 -256 -278 0.76", "O 72 (In2Ga2) 3.33 -2.70 -2.57 -2.47 -2.60 0.92", "Ga 69 (5 O) 3.35 16.0 13.9 13.9 14.3 0.78", "In 45 (6 O, was 5 O) 3.42 273 196 194 207 0.96", "Ga 59 (4 O) 3.47 19.8 20.6 20.7 21.3 0.34", "O 74 (In3) 3.48 5.57 6.16 5.80 6.41 0.38", "Ga 71 (5 O, was 4 O) 3.73 27.9 -21.4 -21.6 -22.2 0.63", "O 178 (In4) 3.75 -2.03 -1.68 -1.56 -1.78 0.56", "In 22 (6 O) 3.98 -136 -128 -127 -136 0.72", "O 147 (In2Ga) 4.00 4.55 4.57 4.22 4.77 0.57"]}, "run_times": ["r²SCAN ground state, with core levels and field gradients, in VASP, 2 runs (179 to 180 atoms): 552 to 602 s each on 16 vCPUs (AMD EPYC, Intel Xeon).", "LAK ground state, with core levels and field gradients, in VASP (179 atoms): 536 s on 16 vCPUs (AMD EPYC).", "HSE06 ground state, with core levels and field gradients, in VASP (179 atoms): 3,600 s on 16 vCPUs (AMD EPYC)."]}